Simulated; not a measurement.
{"formula": "LiCu2O3", "space_group": "Pmmn", "property": "electric field gradients and quadrupole couplings", "method": {"name": "r²SCAN", "program": "dft", "known_error": "In our tests on 74 crystals, 83 quadrupole couplings of various elements lay typically 10% from the measured ones, and within 25% four times in five, though small ones can be far off."}, "notes": ["The gradients are for atoms at rest. Vzz is the tensor's principal value of largest size. A coupling is the size of eQVzz/h, for the isotope's tabulated quadrupole moment Q (Stone, IAEA, INDC(NDS)-0833, 2021). A site's number counts its element's sites in the structure's order."], "caution": "Some of these results are doubtful; see the notes after them.", "structure": {"origin_choice": 2, "cell": {"a": 3.75, "b": 9.292, "c": 3.322}, "sites": [["Li", "2a", 0.25, 0.25, 0.1976], ["Cu", "4e", 0.25, 0.5899, 0.3057], ["O", "2b", 0.25, 0.75, -0.0175], ["O", "4e", 0.25, 0.0807, 0.6117]], "relaxed_in": "r²SCAN", "starting_structure": "a calculated one, made by putting other elements into a structure from the Materials Project or the Crystallography Open Database and relaxing it with the learned potential PET-OMat"}, "values": {"sites": {"Li": {"Vzz_1e21_V_per_m2": -0.19, "asymmetry": 0.04, "isotope": "7Li", "quadrupole_coupling_size_MHz": 0.181, "highest_NQR_line_MHz": 0.09}, "Cu": {"Vzz_1e21_V_per_m2": -8.6, "asymmetry": 0.16, "Vzz_axis": "at 87° to its shortest bond (to O)", "isotope": "63Cu", "quadrupole_coupling_size_MHz": 45.8, "highest_NQR_line_MHz": 23.0}, "O1": {"Vzz_1e21_V_per_m2": -11.2, "asymmetry": 0.38, "isotope": "17O", "quadrupole_coupling_size_MHz": 6.92, "highest_NQR_line_MHz": 2.02}, "O2": {"Vzz_1e21_V_per_m2": -10.7, "asymmetry": 0.76, "isotope": "17O", "quadrupole_coupling_size_MHz": 6.62, "highest_NQR_line_MHz": 1.82}}}, "ground_state": {"method": "r²SCAN", "program": "dft", "energy_above_hull_meV_per_atom": 28, "magnetic_order": "none"}, "notes_on_the_results": {"notes": ["By Löwdin's projections, Cu's d orbitals hold 9.25 electrons, and dxy + dx²−y² − (dxz + dyz)/2 − dz² is −0.58, with z along the axis of Vzz. These counts move charge from anions to cations, so they compare only between sites with like neighbours, and to about 0.03 electron. A positive imbalance makes Vzz more positive, but uneven p orbitals, which aren't counted, often outweigh it.", "At Li, O1 and O2, a coarser mesh of k-points may change the gradient by up to a quarter, or by 0.04 × 10²¹ V/m² where it is small.", "The remaining notes are on the crystal's structure and ground state.", "By the formula's charges, there are holes on its Cu or its anions, which r²SCAN may spread too far. So the real crystal may have moments or a gap, as most other salts with such holes do in our calculations."]}, "run_times": {"this_property": ["r²SCAN single point with electric field gradients (12 atoms, 1,540 k-points): 7 s on 16 vCPUs (AMD EPYC).", "r²SCAN single point with electric field gradients (12 atoms, 792 k-points): 12 s on 4 vCPUs (AMD EPYC).", "r²SCAN single point (12 atoms, 792 k-points): 15 s on 4 vCPUs (AMD EPYC).", "Together these used 3.7 vCPU-minutes."]}}